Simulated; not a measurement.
{"formula": "Sc3Cu4Ge2Si2", "space_group": "Immm", "property": "orbital make-up of the electronic states", "method": {"name": "r²SCAN, with Löwdin's projections of the states", "program": "our DFT code", "known_error": "In our tests on 61 crystals, our DFT code and VASP agreed within 0.05 eV on a centre and 1 point on a share nine times in ten, but another choice of orbitals often changes a share by 10 to 60% of itself, and typically moves a centre by 0.1 eV, or by 0.3 for an early metal's d and 0.7 for a metal's p."}, "notes": ["Our DFT code projects the states on free atoms' orbitals, made orthogonal by Löwdin's method, and our own script averages over energy, so counts and shares are approximate.", "A shell's centre is the mean energy of the middle 80% of its filled states, over all its element's atoms, and its marks are the means around their 10% and 90% points. Its count includes its share of the bonds, so a formally empty shell has one too.", "Energies are from the Fermi level, and states are counted down to −12 eV, or −17 for Sc 3d, Ge 4s, Ge 4p and Si 3p. A shell may have gaps between its marks, so its centre is a mean and needn't be a level. Weight in a distant band can pull a mark far out, and the centre too.", "Densities of states are of both spins, and are converged to about 5%, except beside narrow peaks and in dips. Those at the Fermi level are averaged over about 0.1 eV, so beside a steep edge they take in its tail.", "The rest of the states lies in shells that aren't named, such as most elements' outer s, or in no orbital, as between the atoms. Most metals' empty p shells aren't projected on, so their neighbours' counts and shares take in part of that weight.", "The d shell of Sc is wide enough to take in part of the neighbours' states, so its weight in the filled states and at the Fermi level can be too high."], "caution": "The crystal's structure or ground state is in some doubt; see the notes after the results.", "values": {"filled_shells": {"Sc 3d": {"electrons_per_atom": 1.9, "centre_eV": -2.24, "lower_mark_eV": -6.7, "upper_mark_eV": -0.4}, "Cu 3d": {"electrons_per_atom": 9.7, "centre_eV": -3.69, "lower_mark_eV": -4.7, "upper_mark_eV": -2.5}, "Ge 4s": {"electrons_per_atom": 1.5, "centre_eV": -9.32, "lower_mark_eV": -10.9, "upper_mark_eV": -3.7}, "Ge 4p": {"electrons_per_atom": 3.6, "centre_eV": -3.41, "lower_mark_eV": -6.1, "upper_mark_eV": -0.8}, "Si 3p": {"electrons_per_atom": 3.3, "centre_eV": -3.27, "lower_mark_eV": -6.3, "upper_mark_eV": -1.1}}, "states_at_the_fermi_level_per_eV_per_atom": 0.21, "mean_states_per_eV_per_atom_in_ranges_from_the_fermi_level": {"−1.5 to 0 eV": 0.46, "−0.3 to 0 eV": 0.26, "0 to 0.3 eV": 0.18, "0 to 1.5 eV": 0.37}, "shares_at_the_fermi_level_percent": {"Sc 3d": 51, "Ge 4p": 19, "Cu 3d": 13, "Si 3p": 7, "Ge 4s": 1, "the rest": 8}, "states_at_the_fermi_level_per_eV_per_atom_of_its_element": {"Sc 3d": 0.39, "Cu 3d": 0.074, "Ge 4s": 0.014, "Ge 4p": 0.22, "Si 3p": 0.082}}, "structure": {"cell": {"a": 3.987, "b": 6.449, "c": 13.165}, "sites": [["Sc", "2a", 0, 0, 0], ["Sc", "4j", 0.5, 0, 0.3737], ["Cu", "8l", 0, 0.3065, 0.3335], ["Ge", "4i", 0, 0, 0.2174], ["Si", "4h", 0, 0.1853, 0.5]], "relaxed_in": "r²SCAN", "starting_structure": "a calculated one from the Open Quantum Materials Database"}, "ground_state": {"method": "r²SCAN", "program": "our DFT code", "energy_above_hull_meV_per_atom": 31, "magnetic_order": "none"}, "notes_on_the_results": {"notes": ["Within 1.5 eV of the Fermi level the density of states, per eV and atom and averaged over about 0.1 eV, is highest (0.67) at −1.35 eV. Within 1.5 eV of the Fermi level it is lowest (0.17) at +0.20 eV.", "The remaining notes are on the crystal's structure and ground state.", "The crystal lies 31 meV per atom above another structure of this formula, one from OQMD in space group Immm too but with its atoms arranged differently."]}, "run_times": {"this_property": ["Our DFT code, r²SCAN single point with density of states (11 atoms, 9×9×9 k-mesh, 17×17×17 k-mesh for the density of states): 2.0 min on 16 vCPUs (Intel Xeon)."]}}